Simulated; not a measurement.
{"formula": "Ag5Sb", "space_group": "Cmmm", "property": "plasma frequency and Fermi velocity", "method": {"name": "r²SCAN", "program": "The DFT code and BoltzTraP2 26.3.1", "known_error": "In our tests on 28 metals, its plasma frequencies missed the measured ones by 13% in the median and were mostly too high, most of all in the magnets Fe and FeSn, at 1.7 and 2.6 times the measured."}, "notes": ["BoltzTraP2 interpolated the bands from 793 irreducible k-points. The sums over the Fermi surface are at 300 K, without spin–orbit coupling. The plasma frequency is Drude's, unscreened. All electrons are taken to have one mean free path λ, which isn't calculated. Correlations that make electrons heavier are left out."], "values": {"plasma_frequency_eV": 6.21, "rms_fermi_velocity_1e5_m_per_s": 10.2, "resistivity_times_mean_free_path_1e-16_ohm_m2": 13.6, "lowest_plasma_frequency_eV": 5.81, "highest_plasma_frequency_eV": 6.57, "resistivity_times_mean_free_path_along_best_axis_1e-16_ohm_m2": 12.2, "resistivity_times_mean_free_path_along_worst_axis_1e-16_ohm_m2": 15.0}, "structure": {"cell": {"a": 4.179, "b": 12.781, "c": 4.188}, "sites": [["Ag", "2a", 0, 0, 0], ["Ag", "4i", 0, 0.3279, 0], ["Ag", "4j", 0, 0.1703, 0.5], ["Sb", "2c", 0.5, 0, 0.5]], "relaxed_in": "r²SCAN", "starting_structure": "a calculated one from the Alexandria database"}, "ground_state": {"method": "r²SCAN", "program": "dft", "energy_above_hull_meV_per_atom": 37, "magnetic_order": "none"}, "notes_on_the_results": {"notes": ["The plasma frequency is 6.57 eV along a, 6.23 along b and 5.81 along c, with a root mean square of 6.21. On their own k-mesh, these sums have 0.27 states per eV and atom at the Fermi level.", "The resistivity times λ is 12.2 × 10⁻¹⁶ Ω m² along a, 13.8 along b and 15.0 along c, with a harmonic mean of 13.6."]}, "run_times": {"this_property": ["r²SCAN single point with band energies (6 atoms, 400 k-points, bands at 122 k-points): 33 s on 4 vCPUs (Intel Xeon).", "r²SCAN single point with band energies, 4 runs (6 atoms, 400 k-points): from 10 s (bands at 320 k-points) to 15 s (bands at 793 k-points) on 16 vCPUs (Intel Xeon), summing to 47 s.", "BoltzTraP2, band interpolation and Boltzmann transport, 3 runs (6 atoms, 4 bands): from 6 s (122 irreducible k-points) to 8 s (793 irreducible k-points) on 4 vCPUs (AMD EPYC), summing to 22 s.", "Together these used 16 vCPU-minutes."]}}